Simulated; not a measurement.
{"formula": "CrAg7", "space_group": "Fm-3m", "property": "electric field gradients and quadrupole couplings", "method": {"name": "r²SCAN", "program": "dft", "known_error": "In our tests on 74 crystals, none a known magnet or with a U, 83 quadrupole couplings lay typically 10% from the measured ones, but small ones can be far off, and in four salts with nearly degenerate d orbitals Fe's Mössbauer splittings were mostly 1.6 to 3 times too large."}, "notes": ["The gradients are for atoms at rest. Vzz is the tensor's principal value of largest size. A site's number counts its element's sites in the structure's order.", "The gradients are those of the magnetic state, whose order, uneven filling of the orbitals or slight distortion can give a site a gradient or an asymmetry that the structure's symmetry forbids. Where it makes a site's atoms differ, the largest is given.", "The remaining notes are on the crystal's structure and ground state.", "r²SCAN puts the magnetic metals Cr, Fe and Co too low in energy beside many of their compounds, so one that has been made can seem unstable, most of all where that element is among its competing phases.", "r²SCAN can give a metal moments that are too large, or that the real one lacks, and can choose the wrong order."], "caution": "Some of these results are doubtful; see the notes after them.", "values": {"sites": {"Cr": {"Vzz_1e21_V_per_m2": 0.0}, "Ag1": {"Vzz_1e21_V_per_m2": 0.0}, "Ag2": {"Vzz_1e21_V_per_m2": 0.89, "asymmetry": 0.97}}}, "structure": {"cell": {"a": 8.198}, "sites": [["Cr", "4a", 0, 0, 0], ["Ag", "4b", 0.5, 0.5, 0.5], ["Ag", "24d", 0, 0.25, 0.25]], "relaxed_in": "r²SCAN", "starting_structure": "a calculated one from the Alexandria database"}, "ground_state": {"method": "r²SCAN", "program": "dft", "energy_above_hull_meV_per_atom": 85, "magnetic_order": "ferromagnetic"}, "notes_on_the_results": {"notes": ["By Löwdin's projections, Ag2's d orbitals hold 9.87 electrons, and dxy + dx²−y² − (dxz + dyz)/2 − dz² is +0.02, with z along the axis of Vzz. These counts move charge from anions to cations, so they compare only between sites with like neighbours, and to about 0.03 electron. A positive imbalance makes Vzz more positive, but uneven p orbitals, which aren't counted, often outweigh it.", "Where the asymmetry is near 1, Vzz's sign and axis say little."]}, "run_times": {"this_property": ["r²SCAN single point with electric field gradients (8 atoms, 14×14×14 k-mesh, spin-polarised): 20 s on 16 vCPUs (Intel Xeon).", "r²SCAN single point with electric field gradients (8 atoms, 11×11×11 k-mesh, spin-polarised): 87 s on 4 vCPUs (Intel Xeon).", "r²SCAN single point (8 atoms, 9×9×9 k-mesh, spin-polarised): 47 s on 4 vCPUs (Intel Xeon).", "Together these used 14 vCPU-minutes."]}}